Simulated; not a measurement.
{"formula": "SrSn2F6", "space_group": "C2/c", "property": "spin–orbit splittings at the band edges", "method": {"name": "r²SCAN with spin–orbit coupling", "program": "dft", "known_error": "In our tests on 11 semiconductors with no atom heavier than tellurium, r²SCAN's split-off energies were typically 5% under the measured ones (in Carrier and Wei, arXiv:cond-mat/0403409), while its gaps are usually too narrow, and its spin splittings have had only one test against measurement (Sakano et al., arXiv:1205.3005)."}, "notes": ["The bands, and so the gap, were made self-consistent with spin–orbit coupling, with no atom moved.", "The crystal has an inversion, which with time reversal keeps every level twofold, so no band's spins are split.", "Coordinates of k are in the reciprocal axes of the conventional cell.", "The remaining notes are on the crystal's structure and ground state.", "The gap of a halide in r²SCAN is typically 25 to 35% too narrow, by our tests."], "caution": "The crystal's structure or ground state is in some doubt; see the notes after the results.", "values": {"r²SCAN_gap_without_the_coupling_eV": 4.04, "r²SCAN_gap_with_the_coupling_eV": 4.02, "valence_top_at": "near k = (0.29, 0, 0.19)", "conduction_bottom_at": "near k = (0.38, 0, 0.35)", "valence_spin_splitting_meV": 0, "valence_spin_splitting_coefficient_α_eV_Å": 0, "conduction_spin_splitting_meV": 0, "conduction_spin_splitting_coefficient_α_eV_Å": 0}, "structure": {"cell": {"a": 9.758, "b": 11.826, "c": 5.531, "beta": 106.26}, "sites": [["Sr", "4e", 0, 0.131, 0.25], ["Sn", "8f", 0.1793, 0.3903, 0.074], ["F", "8f", 0.1343, 0.1992, 0.9556], ["F", "8f", 0.142, 0.3145, 0.3831], ["F", "8f", 0.1463, 0.0321, 0.6404]], "relaxed_in": "r²SCAN", "starting_structure": "a calculated one from the Alexandria database"}, "ground_state": {"method": "r²SCAN", "program": "dft", "energy_above_hull_meV_per_atom": 38, "magnetic_order": "none"}, "notes_on_the_results": {"notes": ["Without the coupling, neither edge is a threefold level that lies clear of the other bands, so no split-off energy is given.", "The remaining notes are on the crystal's structure and ground state.", "The crystal lies 38 meV per atom above another structure of this formula, one built by analogy in space group P-1."]}, "run_times": {"this_property": ["r²SCAN+SOC single point with band energies (18 atoms, 36 k-points, with a search for the band edges over many further k-points): 23 s on 16 vCPUs (AMD EPYC)."]}}